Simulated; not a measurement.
{"formula": "AgZnIn2", "space_group": "Amm2", "property": "electric field gradients and quadrupole couplings", "method": {"name": "r²SCAN", "program": "dft", "known_error": "In our tests on 74 crystals, 83 quadrupole couplings of various elements lay typically 10% from the measured ones, and within 25% four times in five, though small ones can be far off."}, "notes": ["The gradients are for atoms at rest. Vzz is the tensor's principal value of largest size. A coupling is the size of eQVzz/h, for the isotope's tabulated quadrupole moment Q (Stone, IAEA, INDC(NDS)-0833, 2021). A site's number counts its element's sites in the structure's order.", "Spin–orbit coupling is left out, which can move the gradients at and beside In. In our tests it moved some heavy elements' by next to nothing, and Bi's in Bi₂Se₃ by over half."], "caution": "Some of these results are doubtful; see the notes after them.", "values": {"sites": {"Ag": {"Vzz_1e21_V_per_m2": 4.98, "asymmetry": 0.26}, "Zn": {"Vzz_1e21_V_per_m2": 3.94, "asymmetry": 0.06, "isotope": "67Zn", "quadrupole_coupling_size_MHz": 11.6, "highest_NQR_line_MHz": 3.48}, "In1": {"Vzz_1e21_V_per_m2": -6.07, "asymmetry": 0.31, "Vzz_axis": "along c (towards a neighbouring Ag)", "isotope": "115In", "quadrupole_coupling_size_MHz": 113, "highest_NQR_line_MHz": 18.7}, "In2": {"Vzz_1e21_V_per_m2": -4.37, "asymmetry": 0.76, "Vzz_axis": "along c (towards a neighbouring Zn)", "isotope": "115In", "quadrupole_coupling_size_MHz": 81.6, "highest_NQR_line_MHz": 12.9}}}, "structure": {"cell": {"a": 4.367, "b": 3.758, "c": 10.162}, "sites": [["Ag", "2a", 0, 0, 0], ["Zn", "2b", 0.5, 0, 0.153], ["In", "2a", 0, 0, 0.7233], ["In", "2b", 0.5, 0, 0.4244]], "relaxed_in": "r²SCAN", "starting_structure": "a calculated one from the Alexandria database"}, "ground_state": {"method": "r²SCAN", "program": "dft", "energy_above_hull_meV_per_atom": 65, "magnetic_order": "none"}, "notes_on_the_results": {"notes": ["By Löwdin's projections, In1's p orbital along the axis of Vzz holds 0.79 electrons, and the two across it 0.74 each on average; In2's p orbital along the axis of Vzz holds 0.83 electrons, and the two across it 0.70 each on average. These counts move charge from anions to cations, so they compare only between sites with like neighbours, and to about 0.03 electron. In our tests an imbalance of under 0.2 electron followed the gradient poorly.", "At Ag and Zn, a coarser mesh of k-points may change the gradient by up to a quarter, or by 0.04 × 10²¹ V/m² where it is small."]}, "run_times": {"this_property": ["r²SCAN single point with electric field gradients, 2 runs (4 atoms): 19 s (4,680 k-points) and 45 s (12,160 k-points) on 16 vCPUs (AMD EPYC).", "r²SCAN single point (4 atoms, 2,808 k-points): 51 s on 4 vCPUs (AMD EPYC).", "Together these used 20 vCPU-minutes."]}}